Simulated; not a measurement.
{"formula": "C2HO2Cl3", "space_group": "P2_1/c", "property": "Bader charges", "method": {"name": "r²SCAN+rVV10, with Bader's analysis of the density", "program": "our DFT code", "known_error": "In our tests on over 100 crystals, our DFT code's and VASP's mean charges of an element differed by 0.01 e in the median, and by about 0.3 e at most, in perchlorates, where our DFT code's match a calculation with all the electrons."}, "notes": ["Sites are numbered by element in the order of the structure's list, and are given only where an element's atoms differ by 0.05 e or more.", "A Bader charge is not an oxidation state: in a salt it's usually smaller, and in an alloy it also counts how the atoms share the space.", "Our own script averages the atoms' charges, and gives any maximum of the density on a bond between two like atoms of a non-metal or metalloid to those atoms.", "The remaining notes are on the crystal's structure and ground state.", "In a crystal of molecules, the gap in r²SCAN+rVV10 was typically 35 to 45% narrower than by G₀W₀ in our tests."], "structure": {"cell": {"a": 6.053, "b": 9.479, "c": 10.905, "beta": 119.02}, "sites": [["C", "4e", 0.0559, 0.1364, 0.3963], ["C", "4e", 0.1012, 0.2411, 0.8174], ["H", "4e", 0.2204, 0.0263, 0.562], ["O", "4e", 0.1547, 0.587, 0.1458], ["O", "4e", 0.2603, 0.0999, 0.5084], ["Cl", "4e", 0.1532, 0.0887, 0.924], ["Cl", "4e", 0.1669, 0.7156, 0.848], ["Cl", "4e", 0.3694, 0.2224, 0.2983]], "relaxed_in": "r²SCAN+rVV10", "starting_structure": "a measured one from the Crystallography Open Database"}, "values": {"mean_charges_e": {"C": 1.1, "H": 0.67, "O": -1.22, "Cl": -0.14}, "charges_of_unlike_sites_e": {"C1": 1.81, "C2": 0.39}, "mean_basin_volumes_Å3": {"C": 5.3, "H": 1.4, "O": 16.0, "Cl": 29.2}}, "ground_state": {"method": "r²SCAN+rVV10", "program": "our DFT code", "energy_above_hull_meV_per_atom": 101, "magnetic_order": "none"}, "notes_on_the_results": {"notes": ["The basins leave out 4% of the cell, where the density is under 0.001 electrons per bohr³."]}, "run_times": {"this_property": ["Our DFT code, r²SCAN+rVV10 single point with Bader charges (32 atoms, 72 k-points): 16 s on 16 vCPUs (Intel Xeon)."]}}